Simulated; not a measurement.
{"formula": "Na6PdP2", "space_group": "R-3m", "property": "effective masses", "method": {"name": "r²SCAN without spin–orbit coupling or phonons, as the bare bands' conductivity masses, averaged over each edge's carriers at 300 K", "program": "The DFT code and BoltzTraP2 26.3.1", "known_error": "In our tests against HSE06 with spin–orbit coupling, r²SCAN's mean masses were 8% off for the electrons of 12 semiconductors and 13% off for the holes of nine, which were mostly too light."}, "notes": ["A carrier's mass is the harmonic mean over directions.", "The distance to the next band is the least at one k-point, among the states within 0.1 eV of the edge.", "Spin–orbit coupling splits a degenerate valence top, and can make the holes' density-of-states mass lighter.", "Coordinates of k are in the reciprocal axes of the conventional cell."], "structure": {"cell": {"a": 4.929, "c": 27.424}, "sites": [["Na", "6c", 0, 0, 0.1914], ["Na", "6c", 0, 0, 0.2984], ["Na", "6c", 0, 0, 0.4177], ["Pd", "3a", 0, 0, 0], ["P", "6c", 0, 0, 0.0875]], "relaxed_in": "r²SCAN", "starting_structure": "a calculated one from the Open Quantum Materials Database"}, "values": {"electron_mass_mₑ": 0.5, "electron_masses_by_direction_mₑ": {"in the ab plane": 0.4, "along c": 1.0}, "electron_density_of_states_mass_mₑ": 1.6, "effective_density_of_conduction_states_at_300_K_per_cm3": 4.9e+19, "conduction_bottom_at": "zone-boundary point k = (0.5, 0, 0.5)", "distance_to_the_next_conduction_band_eV": 1.53, "hole_mass_mₑ": 1.6, "hole_masses_by_direction_mₑ": {"in the ab plane": 1.3, "along c": 2.9}, "hole_density_of_states_mass_mₑ": 3.5, "effective_density_of_valence_states_at_300_K_per_cm3": 1.6e+20, "valence_top_at": "zone-boundary point k = (0, 0, 1.5)", "distance_to_the_next_valence_band_eV": 0.0}, "ground_state": {"method": "r²SCAN", "program": "dft", "energy_above_hull_meV_per_atom": 4, "magnetic_order": "none"}, "notes_on_the_results": {"notes": ["Two bands meet at the valence top, to within 5 meV.", "The remaining notes are on the crystal's structure and ground state.", "At its size, the gap in r²SCAN is typically 20 to 40% too narrow, by our tests, and can be under half the real one."]}, "run_times": {"this_property": ["r²SCAN single point with band energies (9 atoms, 196 k-points, bands at 42 k-points): 14 s on 4 vCPUs (Intel Xeon).", "r²SCAN single point with band energies, 5 runs (9 atoms, 196 k-points): from 6 s (bands at 249 k-points) to 18 s (bands at 320 k-points) on 16 vCPUs (Intel Xeon), summing to 59 s.", "BoltzTraP2, band interpolation and Boltzmann transport (9 atoms, 3 bands, 757 irreducible k-points): 30 s on 4 vCPUs (AMD EPYC).", "Together these used 19 vCPU-minutes."]}}